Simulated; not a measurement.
{"formula": "Cs2SeBr2Cl4", "space_group": "I4/mmm", "property": "orbital make-up of the electronic states", "method": {"name": "r²SCAN+rVV10, with Löwdin's projections of the states", "program": "our DFT code", "known_error": "In our tests on 61 crystals, our DFT code and VASP agreed within 0.05 eV on a centre and 1 point on a share nine times in ten, but another choice of orbitals often changes a share by 10 to 60% of itself, and typically moves a centre by 0.1 eV, or by 0.3 for an early metal's d and 0.7 for a metal's p."}, "notes": ["Our DFT code projects the states on free atoms' orbitals, made orthogonal by Löwdin's method, and our own script averages over energy, so counts and shares are approximate.", "A shell's centre is the mean energy of the middle 80% of its filled states, over all its element's atoms, and its marks are the means around their 10% and 90% points. Its count includes its share of the bonds, so a formally empty shell has one too.", "Energies are from the valence-band top, and states are counted down to −17 eV. A shell may have gaps between its marks, so its centre is a mean and needn't be a level. Weight in a distant band can pull a mark far out, and the centre too.", "The shares of the highest filled and the lowest empty state are means over any states that are degenerate with them. Those within 0.3 eV can differ, since a flatter band nearby can outweigh that state.", "The rest of the states lies in shells that aren't named, such as most elements' outer s, or in no orbital, as between the atoms. Most metals' empty p shells aren't projected on, so their neighbours' counts and shares take in part of that weight.", "The empty d shell of Cs isn't projected on, so the other atoms' shares take in part of that weight.", "These states are calculated without spin–orbit coupling, which would split Br 4p, Cs 5p and Se 4p.", "The remaining notes are on the crystal's structure and ground state.", "The gap of a halide in r²SCAN+rVV10 is typically 25 to 35% too narrow, by our tests."], "structure": {"cell": {"a": 7.443, "c": 10.077}, "sites": [["Cs", "4d", 0, 0.5, 0.25], ["Se", "2a", 0, 0, 0], ["Br", "4e", 0, 0, 0.2564], ["Cl", "8h", 0.2303, 0.2303, 0]], "relaxed_in": "r²SCAN+rVV10", "starting_structure": "a calculated one from the Alexandria database"}, "values": {"filled_shells": {"Cs 5p": {"electrons_per_atom": 6.0, "centre_eV": -6.3, "lower_mark_eV": -6.4, "upper_mark_eV": -5.9}, "Se 4p": {"electrons_per_atom": 3.1, "centre_eV": null, "lower_mark_eV": null, "upper_mark_eV": -4.5}, "Br 4p": {"electrons_per_atom": 5.4, "centre_eV": -1.1, "lower_mark_eV": -3.5, "upper_mark_eV": -0.4}, "Cl 3p": {"electrons_per_atom": 5.4, "centre_eV": -1.76, "lower_mark_eV": -4.1, "upper_mark_eV": -0.7}}, "shares_within_0.3_eV_of_the_valence_band_top_percent": {"Br 4p": 49, "Cl 3p": 41, "the rest": 10}, "shares_within_0.3_eV_of_the_conduction_band_bottom_percent": {"Se 4p": 46, "Br 4p": 29, "Cl 3p": 17, "the rest": 8}, "shares_of_the_highest_filled_state_percent": {"Br 4p": 49, "Cl 3p": 39, "the rest": 13}, "shares_of_the_lowest_empty_state_percent": {"Se 4p": 48, "Br 4p": 25, "Cl 3p": 18, "the rest": 9}}, "ground_state": {"method": "r²SCAN+rVV10", "program": "our DFT code", "energy_above_hull_meV_per_atom": 3, "magnetic_order": "none"}, "notes_on_the_results": {"notes": ["Part of Se 4p lies far down, among the s bands, which pull its lower mark down to −13.0 eV, and can pull its centre too, which comes out at −5.50 eV, so neither is given as a value.", "The highest energy at which Cs 5p holds most of the states is −6.16 eV, and the next band begins 0.95 eV above that."]}, "run_times": {"this_property": ["Our DFT code, r²SCAN+rVV10 single point with density of states (9 atoms, 5×5×5 k-mesh, 11×11×11 k-mesh for the density of states): 17 s on 16 vCPUs (AMD EPYC)."]}}